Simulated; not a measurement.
{"formula": "La12Fe6In", "space_group": "Im-3", "property": "magnetic ground state among collinear orders", "method": {"name": "r²SCAN", "program": "dft", "known_error": "On metals of V to Ni other than oxides and halides in our tests, it told rightly whether a magnet has a net moment or is an antiferromagnet in 82 of 96, made strong magnets' net moments 14% too large on average, and gave moments to 13 of 22 that have no magnetic order. Its competing phases and elements may have used any of our builds. Put on one zero, their energies agreed within 0.13 meV per atom in nine of ten, but about one magnetic run in fifty ended in another state."}, "notes": ["The moments are spins alone, and a site's is that within a sphere whose radius is about 0.4 of its atom's shortest bond.", "r²SCAN puts the magnetic metals Cr, Fe and Co too low in energy beside many of their compounds, so one that has been made can seem unstable, most of all where that element is among its competing phases.", "Plain r²SCAN's moments in the antiferromagnetic metals that we tested were about right where the measured ones are large, but 1 to 2 μB too high where those are about 2 μB or less. Plain r²SCAN also gives moments, small or large, to many metals that have no magnetic order."], "caution": "Some of these results are doubtful; see the notes after them.", "structure": {"cell": {"a": 10.318}, "sites": [["La", "24g", 0, 0.1951, 0.2998], ["Fe", "12e", 0.1079, 0, 0.5], ["In", "2a", 0, 0, 0]], "relaxed_in": "r²SCAN", "starting_structure": "a guess, made by putting other elements into a known structure and scaling its cell"}, "values": {"magnetic_order": "antiferromagnetic", "kind_of_order_is_decided_in_this_method": false, "net_moment_μB_per_formula_unit": 0.0, "site_moments_μB": {"La": [0.2, -0.2, 0.11, -0.11, 0.0], "Fe": [2.37, -2.37, 2.35, -2.35, 2.28, -2.28]}, "list_of_orders": [{"order": "the ground state's order (spins opposed in none of the Fe–Fe pairs at 2.22 Å and 1/3 at 4.21 Å)", "energy_meV_per_magnetic_atom": -15.0}, {"order": "spins opposed in none of the Fe–Fe pairs at 2.22 Å and 2/3 at 4.21 Å", "energy_meV_per_magnetic_atom": -6.1}, {"order": "parallel spins", "energy_meV_per_magnetic_atom": 0}, {"order": "spins opposed in none of the Fe–Fe pairs at 2.22 Å and all at 4.21 Å", "energy_meV_per_magnetic_atom": 71}, {"order": "spins opposed in all of the Fe–Fe pairs at 2.22 Å and half at 4.21 Å", "energy_meV_per_magnetic_atom": 252}]}, "ground_state": {"method": "r²SCAN", "program": "dft", "energy_above_hull_meV_per_atom": 148}, "notes_on_the_results": {"notes": ["By their coarse meshes of k-points, the list's energies can be several meV off.", "The magnetic order is undecided, since the lowest states are too close to rank with confidence. One of them has a net moment of 3.2 μB per formula unit, and the values are for another. Spins are parallel out to 2.23 Å, and opposed in 1/3 of the Fe–Fe pairs at 4.20 Å. The spins form alternating (100) layers, 1.1 to 2.9 Å apart.", "This is the lowest state found from 13 collinear starts. The list's distances and energies, per Fe, are from rougher runs with fewer k-points, on the structure relaxed from parallel spins. With the two compared states relaxed and with the full k-points, this state lies 19.4 meV per Fe below parallel spins. The list leaves out further states, from +78 up.", "By our own fit to the orders' energies, the couplings compete. So a non-collinear order, which this search leaves out, is likely to be lower.", "In its magnetic order, a distortion strains the crystal by up to 1.1% and shifts atoms by up to 0.05 Å, which is averaged out in the structure that is given."]}}